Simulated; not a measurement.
{"formula": "Hf3CoAl3Si2", "space_group": "P-62m", "property": "magnetic ground state among collinear orders", "method": {"name": "r²SCAN", "program": "dft", "known_error": "On metals of V to Ni other than oxides and halides in our tests, it told rightly whether a magnet has a net moment or is an antiferromagnet in 82 of 96, made strong magnets' net moments 14% too large on average, and gave moments to 13 of 22 that have no magnetic order. Its competing phases and elements may have used any of our builds. Put on one zero, their energies agreed within 0.13 meV per atom in nine of ten, but about one magnetic run in fifty ended in another state."}, "notes": ["The moments are spins alone, and a site's is that within a sphere whose radius is about 0.4 of its atom's shortest bond.", "The values with spin–orbit coupling rest on a further run, with no atom moved and the spins started along c. All the others leave it out.", "The polarisation is averaged over about 0.1 eV.", "Moments that are too large can reverse the polarisation's sign, as they do in iron.", "r²SCAN puts the magnetic metals Cr, Fe and Co too low in energy beside many of their compounds, so one that has been made can seem unstable, most of all where that element is among its competing phases.", "In our tests r²SCAN made most magnetic metals' net moments too large, a few by over half. A weak moment can be several times too large, and even a large one may not be real."], "caution": "Some of these results are doubtful; see the notes after them.", "values": {"magnetic_order": "ferromagnetic", "kind_of_order_is_decided_in_this_method": true, "net_moment_μB_per_formula_unit": 1.31, "magnetisation_T": 0.11, "site_moments_μB": {"Hf": 0.06, "Co": 0.86}, "spin_polarisation_at_fermi_level_percent": 1, "with_spin_orbit": {"sizes_of_spin_moments_μB": {"Co": 0.78}, "net_spin_moment_μB_per_formula_unit": 1.14}, "without_it_on_the_same_k_points": {"sizes_of_spin_moments_μB": {"Co": 0.82}, "net_spin_moment_μB_per_formula_unit": 1.17}, "list_of_orders": [{"order": "parallel spins", "energy_meV_per_magnetic_atom": 0}, {"order": "spins opposed in none of the Co–Co pairs at 3.83 Å and 2/3 at 6.59 Å", "energy_meV_per_magnetic_atom": 7.2}, {"order": "spins opposed in half of the Co–Co pairs at 3.83 Å and 2/3 at 6.59 Å (0.5 μB on Co)", "energy_meV_per_magnetic_atom": 45}, {"order": "no moments", "energy_meV_per_magnetic_atom": 63}]}, "structure": {"cell": {"a": 6.585, "c": 3.829}, "sites": [["Hf", "3f", 0.3965, 0, 0], ["Co", "1a", 0, 0, 0], ["Al", "3g", 0.7616, 0, 0.5], ["Si", "2d", "1/3", "2/3", 0.5]], "relaxed_in": "r²SCAN", "starting_structure": "a calculated one from the Alexandria database"}, "ground_state": {"method": "r²SCAN", "program": "dft", "energy_above_hull_meV_per_atom": 42}, "notes_on_the_results": {"notes": ["By their coarse meshes of k-points, the list's energies can be several meV off.", "This is the lowest state found from six collinear starts. The list's distances and energies, per Co, are from rougher runs with fewer k-points, on the structure relaxed from parallel spins. With the full k-points, and relaxed only where that promised a gain, the best other state lies 7.6 meV per Co higher."]}}